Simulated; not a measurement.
{"formula": "Nd2Ru3Ge5", "space_group": "Ibam", "property": "plasma frequency and Fermi velocity", "method": {"name": "r²SCAN", "program": "Our DFT code and BoltzTraP2 26.3.1", "known_error": "In our tests on 28 metals, its plasma frequencies missed the measured ones by 13% in the median and were mostly too high, most of all in the magnets Fe and FeSn, at 1.7 and 2.6 times the measured."}, "notes": ["BoltzTraP2 interpolated the bands from 6141 irreducible k-points. The sums over the Fermi surface are at 300 K, without spin–orbit coupling. The plasma frequency is Drude's, unscreened. All electrons are taken to have one mean free path λ, which isn't calculated. Correlations that make electrons heavier are left out.", "The remaining notes are on the crystal's structure and ground state.", "Nd is calculated as trivalent, with its 4f electrons held in the core, so their moment and levels are left out. Its PAW file is pslibrary's, regenerated with an added f projector that was set by agreement with VASP."], "caution": "Some of these results are doubtful; see the notes after them.", "structure": {"cell": {"a": 9.948, "b": 12.468, "c": 5.859}, "sites": [["Nd", "8j", 0.2315, 0.3637, 0], ["Ru", "4a", 0, 0, 0.25], ["Ru", "8j", 0.0937, 0.6456, 0], ["Ge", "4b", 0.5, 0, 0.25], ["Ge", "8g", 0, 0.2104, 0.25], ["Ge", "8j", 0.17, 0.0914, 0]], "relaxed_in": "r²SCAN", "starting_structure": "a calculated one from the Open Quantum Materials Database"}, "values": {"plasma_frequency_eV": 1.41, "rms_fermi_velocity_1e5_m_per_s": 3.31, "resistivity_times_mean_free_path_1e-16_ohm_m2": 88.7, "lowest_plasma_frequency_eV": 0.91, "highest_plasma_frequency_eV": 1.85, "resistivity_times_mean_free_path_along_best_axis_1e-16_ohm_m2": 58.5, "resistivity_times_mean_free_path_along_worst_axis_1e-16_ohm_m2": 167}, "ground_state": {"method": "r²SCAN", "program": "our DFT code", "energy_above_hull_meV_per_atom": 0, "magnetic_order_without_4f_moments": "none"}, "notes_on_the_results": {"notes": ["The plasma frequency is 1.85 eV along c, 1.33 along a and 0.91 along b, with a root mean square of 1.41. On their own k-mesh, these sums have 0.13 states per eV and atom at the Fermi level.", "The resistivity times λ is 58.5 × 10⁻¹⁶ Ω m² along c, 92.9 along a and 167 along b, with a harmonic mean of 88.7.", "In this method it has few carriers, whose number rests on a slight overlap of the bands, so these figures are only rough.", "The remaining notes are on the crystal's structure and ground state.", "Learned potentials relaxed some other structures of this formula and put them higher, and DFT didn't calculate them, so one may still be lower."]}, "run_times": {"this_property": ["Our DFT code, r²SCAN single point with band energies, 18 runs (20 atoms, 144 k-points): from 18 s (bands at 51 k-points) to 2.4 min (bands at 877 k-points) on 16 vCPUs (AMD EPYC), summing to 25 min.", "BoltzTraP2, band interpolation and Boltzmann transport, 5 runs (20 atoms): from 3 s (7 bands, 51 irreducible k-points) to 18 s (7 bands, 1,976 irreducible k-points) on 4 vCPUs (AMD EPYC), summing to 31 s.", "BoltzTraP2, band interpolation and Boltzmann transport (20 atoms, 7 bands, 6,141 irreducible k-points): 2.4 min on 32 vCPUs (AMD EPYC).", "Together these used 8.1 vCPU-hours."]}}